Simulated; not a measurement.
{"formula": "AgAl5Se8", "space_group": "P-42m", "property": "electronic permittivity and Born charges", "method": {"name": "HSE06 perturbation theory, with the ions held, on the structure from r²SCAN+rVV10", "program": "dft", "known_error": "In our tests of HSE06 on 19 crystals without moments, the electronic permittivity was typically 2% from the measured one, and at worst 35% too low."}, "notes": ["The indices and the reflectance, at normal incidence, hold well below the gap and above the vibrations, and the polarisability is by Clausius and Mossotti's relation. A single permittivity is a mean over directions, and the single index and the reflectance follow from the mean electronic permittivity. The principal indices are listed lowest first, and the birefringence is their spread.", "Tensors have x along a and y in the plane of a and b, and a Born tensor is that of the atom at its site's listed position, with a row for each direction of the field. An element's sites are numbered in the structure's order.", "The structure's stability wasn't tested in HSE06.", "The remaining notes are on the crystal's structure and ground state.", "r²SCAN+rVV10 puts Cu's and Ag's filled d levels too high, so such a compound's gap is typically 0.6 to 1.1 eV too narrow, and can close."], "caution": "Some of these results are doubtful; see the notes after them.", "values": {"electronic_permittivity": 5.51, "refractive_index": 2.35, "principal_refractive_indices": [2.345, 2.348, 2.348], "birefringence": 0.003, "reflectance_below_the_gap": 0.162, "electronic_polarisability_Å3_per_formula_unit": 49.1, "electronic_permittivity_tensor": [[5.51, 0, 0], [0, 5.51, 0], [0, 0, 5.5]], "born_charges_e": [{"site": "Ag", "mean": 1.04, "tensor": [[0.85, 0, 0], [0, 0.85, 0], [0, 0, 1.41]]}, {"site": "Al1", "mean": 2.44, "tensor": [[2.25, 0, 0], [0, 2.25, 0], [0, 0, 2.83]]}, {"site": "Al2", "mean": 2.49, "tensor": [[2.81, -0.33, 0], [0.49, 2.62, 0], [0, 0, 2.05]]}, {"site": "Se1", "mean": -1.77, "tensor": [[-1.78, 0.46, -0.37], [0.46, -1.78, -0.37], [-0.32, -0.32, -1.74]]}, {"site": "Se2", "mean": -1.6, "tensor": [[-1.71, 0.68, 0.25], [0.68, -1.71, 0.25], [0.01, 0.01, -1.37]]}]}, "structure": {"cell": {"a": 5.447, "c": 11.552}, "sites": [["Ag", "1a", 0, 0, 0], ["Al", "1b", 0.5, 0.5, 0.5], ["Al", "4m", 0, 0.5, 0.2562], ["Se", "4n", 0.2362, 0.2362, 0.3885], ["Se", "4n", 0.2689, 0.2689, 0.8611]], "relaxed_in": "r²SCAN+rVV10", "starting_structure": "a calculated one, made by putting other elements into a structure from the Materials Project or the Crystallography Open Database and relaxing it with the learned potential PET-OMat"}, "ground_state": {"method": "r²SCAN+rVV10", "program": "dft", "energy_above_hull_meV_per_atom": 14, "magnetic_order": "none"}, "notes_on_the_results": {"notes": ["Those differ slightly, which adds to the error of any difference between the runs, and can by itself fail a check.", "The field's k-mesh was a little too coarse. So HSE06's response is corrected by two thirds of the change that r²SCAN shows from that mesh to a converged one, since HSE06's electronic permittivity changed by about that share in our tests. Uncorrected, the mean electronic permittivity is 5.35."]}, "run_times": {"this_property": ["HSE06 single point (14 atoms, 16 k-points): 17 s on 16 vCPUs (AMD EPYC).", "HSE06 DFPT permittivity and Born charges with their ground state (14 atoms, 16 k-points): 10 min on 16 vCPUs (AMD EPYC).", "r²SCAN DFPT permittivity and Born charges with their ground state (14 atoms, 16 k-points): 1.8 min on 4 vCPUs (AMD EPYC).", "r²SCAN DFPT permittivity and Born charges with their ground state (14 atoms, 75 k-points, further k-points of its own for the field's response): 28 s on 16 vCPUs (AMD EPYC).", "Together these used 3.0 vCPU-hours."]}}